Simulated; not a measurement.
{"formula": "Ca2MgAu6", "space_group": "P-3m1", "property": "Mössbauer parameters", "of": {"nucleus": "197Au"}, "method": {"name": "r²SCAN", "program": "dft", "known_error": "Those of linear gold(I) were 11 to 38% too small, and those of square-planar gold(III) up to 1.9 mm/s off, most of all where the measured one is near zero."}, "notes": ["Spin–orbit coupling is left out, which can move the gradients at and beside Au. In our tests it moved some heavy elements' by next to nothing, and Bi's in Bi₂Se₃ by over half.", "The line was fitted to shifts from −1.47 to +2.45 mm/s, so one outside that range may be further off."], "structure": {"cell": {"a": 5.904, "c": 6.179}, "sites": [["Ca", "2d", "1/3", "2/3", 0.1469], ["Mg", "1a", 0, 0, 0], ["Au", "6i", 0.1748, 0.8252, 0.6825]], "relaxed_in": "r²SCAN", "starting_structure": "a calculated one from the Alexandria database"}, "values": {"sites": {"Au": {"isomer_shift_mm_per_s": null, "quadrupole_splitting_mm_per_s": -1.46, "Vzz_1e21_V_per_m2": -13.7, "asymmetry": 0.15, "Vzz_axis": "at 63° to its shortest bond (to Mg)"}}}, "ground_state": {"method": "r²SCAN", "program": "dft", "energy_above_hull_meV_per_atom": 69, "magnetic_order": "none"}, "notes_on_the_results": {"notes": ["The parameters are for atoms at rest. Velocities are for the γ ray of 77.3 keV. The splitting has the sign of eQVzz, for the ground level's tabulated quadrupole moment Q of +547 mb (Stone, IAEA, INDC(NDS)-0833, 2021).", "At Au the isomer shift comes out as +3.50 mm/s.", "By Löwdin's projections in the DFT code, Au's d orbitals hold 9.75 electrons, and dxy + dx²−y² − (dxz + dyz)/2 − dz² is +0.01, with z along the axis of Vzz. These counts move charge from anions to cations, so they compare only between sites with like neighbours, and to about 0.03 electron. A positive imbalance makes Vzz more positive, but uneven p orbitals, which aren't counted, often outweigh it.", "The isomer shift is against a source in Pt, from the density at the nucleus by a straight line that is fitted to the measured shifts of 12 sites. It misses those by nearly a fifth of their range, so the shift isn't given as a value."]}, "run_times": {"this_property": ["r²SCAN single point with electric field gradients (9 atoms, 2,250 k-points): 65 s on 4 vCPUs (Intel Xeon).", "r²SCAN single point with electric field gradients on a coarser k-mesh as a check (9 atoms, 1,152 k-points): 28 s on 4 vCPUs (Intel Xeon).", "r²SCAN single point (9 atoms, 576 k-points): 35 s on 4 vCPUs (AMD EPYC).", "Together these used 8.5 vCPU-minutes."]}}